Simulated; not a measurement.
{"formula": "CaMg5Sb4", "space_group": "P-3m1", "property": "large polarons", "method": {"name": "r²SCAN+rVV10, by Fröhlich's model and Feynman's solution of it, from the band masses, the Born charges and the vibrations at Γ, with the response to a field in r²SCAN", "program": "dft", "known_error": "In our tests on six simple semiconductors and halides, the electrons' coupling lay within 20% of the value that follows from measurements in five (listed by Devreese, arXiv:cond-mat/0004497) and was half of it in CuCl (whose measured phonon we took from memory), and holes, edges of d or f bands and compounds of Pb, Bi or Po weren't tested."}, "notes": ["Spin–orbit coupling is left out. Where an edge is made of the levels of Sb, other than s levels, it can change that carrier's mass severalfold, and the other values change with the mass.", "Masses are in electron masses, at the polar phonons' energy from each band edge, and α is the Fröhlich coupling. The model leaves out short-range forces, which can trap a carrier whatever its α.", "Here k is in the reciprocal vectors of the cell that is given.", "The remaining notes are on the crystal's structure and ground state.", "Without spin–orbit coupling, a narrow gap in r²SCAN+rVV10 of a compound of Sb, Te, Hg or Tl can be too wide as well as too narrow.", "With spin–orbit coupling a gap in r²SCAN+rVV10 is usually too narrow, so it needn't be nearer the real one than the gap without."], "caution": "Some of these results are doubtful; see the notes after them.", "structure": {"cell": {"a": 4.599, "c": 14.75}, "sites": [["Ca", "1a", 0, 0, 0], ["Mg", "1b", 0, 0, 0.5], ["Mg", "2d", "1/3", "2/3", 0.1907], ["Mg", "2d", "1/3", "2/3", 0.6769], ["Sb", "2d", "1/3", "2/3", 0.3889], ["Sb", "2d", "1/3", "2/3", 0.874]], "relaxed_in": "r²SCAN+rVV10", "starting_structure": "a calculated one, made by putting other elements into a structure from the Materials Project or the Crystallography Open Database and relaxing it with the learned potential PET-OMat"}, "values": {"electron_frohlich_coupling": 0.731, "electron_polaron_binding_meV": 19, "electron_polaron_mass_m_e": 0.37, "hole_frohlich_coupling": 0.692, "hole_polaron_binding_meV": 18, "hole_polaron_mass_m_e": 0.29, "mean_longitudinal_polar_phonon_meV": 26}, "ground_state": {"method": "r²SCAN+rVV10", "program": "dft", "energy_above_hull_meV_per_atom": 5, "magnetic_order": "none"}, "notes_on_the_results": {"notes": ["ε∞ is 9.96 and ε₀ is 19.9, and 1/ε∞ − 1/ε₀, as a mean over directions, is 0.0501. The longitudinal polar modes that screen most lie between 17 and 33 meV.", "Electrons, at a point near k = (0, 0.48, 0.2): the conductivity mass is 0.31, and α uses ⟨√m⟩² = 0.40. Summed over the polar modes, α is 0.73, and with a mean phonon of 26 meV the length √(ħ/2mω) is 19.2 Å. The polaron is bound by 19.1 meV, and its mass is 0.37. With the band's anisotropy, the coupling is taken to add to the polaron's mass as α = 0.96 would in a round band. By direction and band, the masses run from about 0.14 to 1.3 or more, so one mass stands for them only roughly.", "Holes, at Γ: the conductivity mass is 0.25, and α uses ⟨√m⟩² = 0.34. Summed over the polar modes, α is 0.69, and with a mean phonon of 26 meV the length √(ħ/2mω) is 21.0 Å. The polaron is bound by 17.9 meV, and its mass is 0.29. With the band's anisotropy, the coupling is taken to add to the polaron's mass as α = 0.96 would in a round band. By direction and band, the masses run from about 0.098 to 0.83 or more, so one mass stands for them only roughly.", "With so narrow a calculated gap, ε∞ and a light band's mass can be far off, and the polarons' values with them."]}, "run_times": {"this_property": ["r²SCAN+rVV10 finite-difference Γ-point phonons with their ground state (10 atoms, 72 k-points): 35 s on 16 vCPUs (AMD EPYC).", "r²SCAN DFPT permittivity and Born charges with their ground state (10 atoms, 72 k-points, 243-point k-mesh for the density and further k-points of its own for the field's response): 49 s on 16 vCPUs (AMD EPYC).", "r²SCAN+rVV10 single point with band energies, 2 runs (10 atoms, 144 k-points): 6 s (bands at 56 k-points) and 14 s (bands at 197 k-points) on 16 vCPUs (AMD EPYC).", "r²SCAN+rVV10 single point with band energies (10 atoms, 144 k-points, bands at 1 k-point): 10 s on 4 vCPUs (Intel Xeon).", "Together these used 28 vCPU-minutes."]}}